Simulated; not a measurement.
{"formula": "VRuRh", "space_group": "P3m1", "property": "magnetic ground state among collinear orders", "method": {"name": "r²SCAN", "program": "dft", "known_error": "On metals of V to Ni other than oxides and halides in our tests, it told rightly whether a magnet has a net moment or is an antiferromagnet in 82 of 96, made strong magnets' net moments 14% too large on average, and gave moments to 13 of 22 that have no magnetic order. Its competing phases and elements may have used any of our builds. Put on one zero, their energies agreed within 0.13 meV per atom in nine of ten, but about one magnetic run in fifty ended in another state."}, "notes": ["The moments are spins alone, and a site's is that within a sphere whose radius is about 0.4 of its atom's shortest bond.", "A label such as V1 counts that element's sites, in the structure's order.", "The polarisation is averaged over about 0.1 eV."], "caution": "Some of these results are doubtful; see the notes after them.", "values": {"magnetic_order": "ferromagnetic", "kind_of_order_is_decided_in_this_method": false, "net_moment_μB_per_formula_unit": 0.07, "magnetisation_T": 0.019, "site_moments_μB": {"V1": 0.08, "V2": 0.09, "Ru1": -0.03, "Ru2": -0.04}, "spin_polarisation_at_fermi_level_percent": 11, "list_of_orders": [{"order": "parallel spins", "energy_meV_per_magnetic_atom": 0}, {"order": "no moments", "energy_meV_per_magnetic_atom": 0.9}]}, "structure": {"cell": {"a": 4.205, "c": 5.276}, "sites": [["V", "1a", 0, 0, 0], ["V", "1b", "1/3", "2/3", 0.4672], ["Ru", "1a", 0, 0, 0.4877], ["Ru", "1c", "2/3", "1/3", 0.2285], ["Rh", "1b", "1/3", "2/3", 0.9681], ["Rh", "1c", "2/3", "1/3", 0.7299]], "relaxed_in": "r²SCAN", "starting_structure": "a calculated one from the Alexandria database"}, "ground_state": {"method": "r²SCAN", "program": "dft", "energy_above_hull_meV_per_atom": 45}, "notes_on_the_results": {"notes": ["By their coarse meshes of k-points, the list's energies can be several meV off.", "The magnetic order is undecided, since the lowest states are too close to rank with confidence. The values are for one of them. DFT often gives a metal weak moments that the real one lacks, so this one's may not be real.", "This is the lowest state found from seven collinear starts. The list's distances and energies, per V, are from rougher runs with fewer k-points, on the structure relaxed from parallel spins. With the full k-points, and relaxed only where that promised a gain, the best other state lies 0.4 meV per V higher."]}}